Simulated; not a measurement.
{"title": "The binding of Mo–Mo pairs in Cu", "host": {"structure": "face-centred cubic", "space_group": "Fm-3m (225)", "sites_in_the_supercell": 108, "its_shortest_side_Å": 10.7}, "method": "Plane-wave PAW DFT in VASP 6.6.1, at 0 K and with no zero-point energy, in one periodic supercell of the ideal crystal. The learned potential PET-MAD proposed starts, and r²SCAN relaxed them. PBEsol and RPBE are single points on those structures, scaled to each one's own volume, and might themselves prefer others. All three share r²SCAN's corrections for a denser k-mesh and for elastic images. Relaxations were at a fixed lattice, at 420 eV on a 2×2×2 shifted mesh. The pairs' began shaken, and any symmetry that they nearly ended with was then made exact. The guests' values are from final single points at 500 eV, on a 4×4×4 shifted mesh, with Gaussian smearing of 0.2 eV extrapolated to none. The denser mesh is 6×6×6 shifted, with r²SCAN's density held, so VASP warns of its stress and forces, which aren't used. The potential relaxed 16 placings of the pair, and r²SCAN 3 of those: the nearest few, and the potential's lowest. So a lower form, or a bound one further apart, can have been missed. Alone, Mo was relaxed with spin. No lone moment over 0.15 μB lasted, so the pairs were first relaxed without spin, and their final points started with moments of one sign. A run with spin began with a few cycles of PBEsol+U, which aren't meant to converge, so that its moments started full. No value has a U.", "definitions": "A binding energy is the total energy of the two lone guests' cells, less that of the pair's cell and the perfect one, so it's positive where they attract. It's corrected for each cell's elastic energy with its periodic images, by point dipoles in an anisotropic continuum, from r²SCAN's stresses and stiffness in all three methods. Each guest is on the site that r²SCAN found lowest for it alone, of those listed as tried, and may shift in a pair. Only the lowest place of each sort is given, and another, such as a second kind of void, can lie within 0.03 eV. The host lacks only the atoms that the guests replace. No further vacancy, antisite or third guest takes part, and nothing precipitates, though any of those may lie far lower. Spins are collinear, with no spin–orbit coupling. A relaxation volume is that by which the free crystal would swell, and a moment is that in the atom's own sphere. A guest's neighbours are the host's atoms up to 0.35 Å beyond its nearest. A lone guest's offset of under 0.1 Å from its site may only be left from a shaken start.", "lab_check": "Pairs of two substitutional guests narrowly missed one of our marks against measurements. For five first-neighbour pairs of In in Cu and Ag, measured by perturbed angular correlation (tabulated by Baumvol et al., Phys. Rev. B 22, 5115), r²SCAN's mean error is 0.032 eV, or 29% of their mean binding, where the mark was 30%. But its mean error in their differences is 78% of the mean difference, where the mark was 70%. The sign is right in those five, and in five of six others of In in Ag (measured by Sternik and Królas). The sixth, In–Mn, attracts in the lab, while r²SCAN finds next to no binding. No other host, and no non-metal guest, was checked.", "known_errors": "The cell's size is probably the largest error. Going from 108 to 256 atoms moved r²SCAN's binding energy of the closest pair by 0.004 eV (2%) for Al–Al in Cu and 0.005 (10%) for Cu–Cu in Al, but by 0.08 (48%) for Ti–O in Al, whose greatest fell by 0.06 (60%). So one of under about 0.1 eV may be the cell's, even where the methods agree. Relaxing at the coarser settings can leave 0.02 eV, which is 20% of a weak binding of 0.1 eV. In five cases, denser meshes moved r²SCAN's by up to 0.024 eV (at most 14% of a case's largest), and the other two methods', with the shared correction, by up to 0.04 (at most 42%). In two, a higher cutoff with harder datasets moved them by up to 0.008 eV (5%). Those tests moved a lone guest's relaxation volume by up to 1.3 Å³ (20%). A harder search with the same potential, from another seed, found no lower pair in 6 of 6 cases. All these tests were in Al or Cu, but for one of the self-consistent mesh in Mo. Halving the smearing moves a binding energy by 0.005 eV on average (5% of a weak one), and by up to 0.025. No second code has repeated these values.", "host's_volume_per_atom_Å³": {"r²SCAN": 11.39, "PBEsol": 11.31, "RPBE": 12.41}, "lone_guests_in_r²SCAN": {"Mo": {"site": "in place of Cu", "neighbours_Å": "12 Cu at 2.57", "off_its_site_Å": 0.0, "Bader_charge": 0.54, "moment_μB": 0.01, "relaxation_volume_Å³": 5.7, "principal_elastic_dipoles_eV": [5.8, 5.8, 5.8]}}, "pairs": [{"distance_Å": 2.37, "binding_energy_eV": {"r²SCAN": 1.133, "PBEsol": 1.091, "RPBE": 1.166}, "of_which_the_corrections_eV": {"for_images": 0.02, "to_the_densest_mesh": 0.018}, "r²SCAN": {"their_sites'_distance_Å": 2.53, "shared_neighbours": 4, "change_in_relaxation_volume_Å³": 0.5, "host's_largest_move_Å": 0.14, "first Mo": {"neighbours_Å": "2 Cu at 2.59, 4 Cu at 2.61, 4 Cu at 2.62, 1 Cu at 2.65", "off_its_site_Å": 0.08, "Bader_charge": 0.48, "moment_μB": 0.0}, "second Mo": {"neighbours_Å": "2 Cu at 2.59, 4 Cu at 2.61, 4 Cu at 2.62, 1 Cu at 2.65", "off_its_site_Å": 0.08, "Bader_charge": 0.48, "moment_μB": 0.0}}}, {"distance_Å": 3.65, "binding_energy_eV": {"r²SCAN": 0.125, "PBEsol": 0.118, "RPBE": 0.15}, "of_which_the_corrections_eV": {"for_images": 0.012, "to_the_densest_mesh": 0.01}, "r²SCAN": {"their_sites'_distance_Å": 3.57, "shared_neighbours": 4, "change_in_relaxation_volume_Å³": 0.1, "host's_largest_move_Å": 0.06, "first Mo": {"neighbours_Å": "4 Cu at 2.56, 4 Cu at 2.58, 4 Cu at 2.59", "off_its_site_Å": 0.04, "Bader_charge": 0.57, "moment_μB": 0.0}, "second Mo": {"neighbours_Å": "4 Cu at 2.56, 4 Cu at 2.58, 4 Cu at 2.59", "off_its_site_Å": 0.04, "Bader_charge": 0.57, "moment_μB": 0.0}}}, {"distance_Å": 4.41, "binding_energy_eV": {"r²SCAN": 0.163, "PBEsol": 0.176, "RPBE": 0.175}, "of_which_the_corrections_eV": {"for_images": 0.013, "to_the_densest_mesh": 0.01}, "r²SCAN": {"their_sites'_distance_Å": 4.37, "shared_neighbours": 2, "change_in_relaxation_volume_Å³": -0.2, "host's_largest_move_Å": 0.05, "first Mo": {"neighbours_Å": "3 Cu at 2.56, 6 Cu at 2.57, 2 Cu at 2.58, 1 Cu at 2.59", "off_its_site_Å": 0.02, "Bader_charge": 0.55, "moment_μB": 0.0}, "second Mo": {"neighbours_Å": "3 Cu at 2.56, 6 Cu at 2.57, 2 Cu at 2.58, 1 Cu at 2.59", "off_its_site_Å": 0.02, "Bader_charge": 0.55, "moment_μB": 0.0}}}], "greatest_binding_energy_of_these_eV": {"r²SCAN": 1.133, "PBEsol": 1.091, "RPBE": 1.166}, "the_methods'_agreement": {"the_closest_form": "attracts in r²SCAN, PBEsol and RPBE", "each_method's_lowest_form": "attracts in r²SCAN, PBEsol and RPBE", "methods_that_prefer_another_form_than_r²SCAN's_by_over_0.02_eV": "none"}, "pairing_constant": {"about": "The number of pairs over the product of the lone guests' numbers, all three counted per host atom, in a dilute solution at equilibrium. It's summed over the listed forms that bind, each by its number of orientations, and has no vibrational or magnetic entropy, so it's good only to an order of magnitude at best. It's less sure where a lone guest rattles on its site, as F does in Cu, whose 24 orientations could as well count as one. The guests may not move fast enough to reach it.", "log10_at_100_°C": {"r²SCAN": 16.1, "PBEsol": 15.5, "RPBE": 16.5}, "log10_at_400_°C": {"r²SCAN": 9.3, "PBEsol": 8.9, "RPBE": 9.5}}, "atoms_near_r²SCAN's_lowest_pair_Å": "Mo 0.00 0.00 0.00; Mo 1.68 -1.68 0.00; Cu 1.77 1.89 0.00; Cu 3.56 0.10 0.00; Cu -0.10 -3.56 0.00; Cu -1.89 -1.77 0.00; Cu 1.79 0.12 1.89; Cu 1.79 0.12 -1.89; Cu -0.12 -1.79 1.89; Cu -0.12 -1.79 -1.89; Cu -1.88 0.05 1.82; Cu -0.05 1.88 1.82; Cu 1.73 -3.55 1.82; Cu -1.88 0.05 -1.82; Cu -0.05 1.88 -1.82; Cu 1.73 -3.55 -1.82; Cu 3.55 -1.73 1.82; Cu 3.55 -1.73 -1.82; Cu -1.87 1.87 0.00; Cu 3.55 -3.55 0.00", "doubts": ["Some of these results are doubtful; see the notes after them."], "notes_on_the_results": {"doubts": ["r²SCAN's binding energy is still +0.16 eV in the farthest form, so further shells, and the guests' periodic images, may matter too."]}, "run_times": ["a reference's energy against its size, by r²SCAN in VASP (1 atoms): 138 s on 32 vCPUs (AMD EPYC).", "a reference's energy against its size, by PBEsol in VASP (1 atoms): 50 s on 32 vCPUs (AMD EPYC).", "a reference's energy against its size, by RPBE in VASP (1 atoms): 55 s on 32 vCPUs (AMD EPYC).", "a relaxation by r²SCAN at the quick settings, in VASP, 5 runs (108 atoms): 539 to 3,181 s each on 32 vCPUs (AMD EPYC, Intel Xeon).", "the strained host, for its stiffness, by r²SCAN in VASP, 6 runs (1 atoms): 391 to 592 s each on 32 vCPUs (AMD EPYC).", "tests of the perfect cell for a distortion and a moment, by r²SCAN in VASP (108 atoms): 4,659 s on 32 vCPUs (AMD EPYC).", "a single point by r²SCAN at the final settings, and on a denser mesh with its density held, in VASP, 5 runs (108 atoms): 1,331 to 25,070 s each on 32 vCPUs (AMD EPYC, Intel Xeon).", "a search with the learned potential PET-MAD, 2 runs: 54 to 57 s each on 8 vCPUs (AMD EPYC).", "a single point by PBEsol at the final settings, in VASP, 5 runs (108 atoms): 366 to 2,250 s each on 32 vCPUs (AMD EPYC, Intel Xeon).", "a single point by RPBE at the final settings, in VASP, 5 runs (108 atoms): 449 to 2,337 s each on 32 vCPUs (AMD EPYC, Intel Xeon)."]}